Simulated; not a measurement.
{"formula": "Mn6Ga5Al", "space_group": "Cmmm", "property": "magnetic moments under pressure", "method": {"name": "r²SCAN, from cells of slightly less and more volume with the shape and atoms relaxed, at 0 K", "program": "dft", "known_error": "In our tests of r²SCAN on three strongly magnetic metals, the net moment's fall with pressure was within 12% of the measured one in two of them, but three times too small in YFe₂, and in 29 crystals whose d ln m/d ln V was 1 or more, another meta-GGA found no magnetic order in half, and typically differed by a factor of two in the rest."}, "notes": ["r²SCAN can give V, Cr or Mn moments that are too large, or that the real metal lacks, and may then make it far too soft. In one test, on ten metals in which a third or more of the atoms were of those elements and had at least 1 μB, three bulk moduli were 24 to 43% below the measured ones, and the rest within 18%.", "The remaining notes are on the crystal's structure and ground state.", "r²SCAN can give a metal moments that are too large, or that the real one lacks, and can choose the wrong order.", "r²SCAN's large moments on Mn made several metals' volumes over 5% too large in our tests."], "caution": "The crystal's structure or ground state is in some doubt; see the notes after the results.", "values": {"log_moment_slope_with_log_volume": 0.79, "hydrostatic_bulk_modulus_GPa": 99.2}, "structure": {"cell": {"a": 3.925, "b": 11.781, "c": 7.306}, "sites": [["Mn", "4k", 0, 0, 0.2488], ["Mn", "8n", 0, 0.333, 0.2502], ["Ga", "2b", 0.5, 0, 0], ["Ga", "4i", 0, 0.1666, 0], ["Ga", "4j", 0, 0.1647, 0.5], ["Al", "2c", 0.5, 0, 0.5]], "relaxed_in": "r²SCAN", "starting_structure": "a calculated one from the Alexandria database"}, "ground_state": {"method": "r²SCAN", "program": "dft", "energy_above_hull_meV_per_atom": 0, "magnetic_order": "antiferromagnetic"}, "notes_on_the_results": {"notes": ["With 2% less and more volume (steps of 0.02 in ln V), and the shape and atoms relaxed, in the same magnetic order, the pressure changes by +2.07 and −1.90 GPa, which is a bulk modulus of 99.2 GPa. Each 1% of volume changes a by 0.30%, b by 0.30% and c by 0.40%.", "The integral of the spin density's size, which is 1.85 μB per atom, changes by −1.61% when squeezed and by +1.54% when stretched, so d ln m/d ln V is 0.79.", "The remaining notes are on the crystal's structure and ground state.", "Against the structure on which the magnetic orders were first compared, the lowest one's relaxation strains the crystal by up to 3.4%."]}, "run_times": {"this_property": ["r²SCAN relaxation in a fixed cell, 8 runs (12 atoms, 540 k-points, spin-polarised): from 29 s (1 step) to 66 s (3 steps) on 16 vCPUs (AMD EPYC), summing to 5.9 min."]}}